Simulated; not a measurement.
{"formula": "Mg2ZnTe3", "space_group": "Cc", "property": "Pockels effect", "method": {"name": "r²SCAN perturbation theory for χ⁽²⁾, the Raman tensors and the Born charges, and r²SCAN+rVV10 finite displacements for the vibrations at Γ, in a clamped cell at 0 K and at low optical frequency", "program": "The DFT code, with our own scripts for combining those by Veithen, Gonze and Ghosez's formula", "known_error": "In our tests on ten bulk crystals with gaps over 1.5 eV in r²SCAN, a main entry was typically 16% from the measured one and 0.6 to 1.3 times it, but three or four times off against films of AlN and GaN, and other entries were rougher."}, "notes": ["r is in Voigt's notation, with x along a, y along b and z normal to both. Symmetry gives the entries that aren't listed, and all change sign in the inverted crystal.", "Each largest value is over all polarisations of the light and directions of the field. The field's sense, which isn't given, is the one that makes r positive, and its parts' signs follow that.", "A field E changes the refractive index n by −n³rE/2.", "The electrons' and the ions' parts are given for the six largest entries only.", "The values leave out spin–orbit coupling.", "The remaining notes are on the crystal's structure and ground state.", "The gap in r²SCAN+rVV10 is typically 20 to 30% too narrow, by our tests.", "With spin–orbit coupling a gap in r²SCAN+rVV10 is usually too narrow, so it needn't be nearer the real one than the gap without."], "values": {"largest_r_pm_per_V": 2.69, "largest_n3r_pm_per_V": 37.6, "largest_n3r_over_the_permittivity_along_the_field_pm_per_V": 4.58, "of_the_largest_r": {"light_polarised": "along z", "field": "at θ = 1° from z and φ = 0° from x", "electrons_part_pm_per_V": 2.79, "ions_part_pm_per_V": -0.1, "clamped_permittivity_along_the_field": 8.21, "vibrations_that_give_most": [{"frequency_cm-1": 59, "part_pm_per_V": 0.09, "kinetic_energy": "69% on Te and 23% on Zn"}, {"frequency_cm-1": 249, "part_pm_per_V": -0.07, "kinetic_energy": "85% on Mg and 15% on Te"}, {"frequency_cm-1": 246, "part_pm_per_V": -0.07, "kinetic_energy": "85% on Mg and 15% on Te"}]}, "r_pm_per_V": {"r33": 2.69, "r62": 1.83, "r11": -1.82, "r21": 1.79, "r42": -1.33, "r23": -1.32, "r51": -1.25, "r13": -1.22, "r31": 0.03, "r53": 0.01}, "electrons_parts_pm_per_V": {"r33": 2.79, "r62": 1.89, "r11": -1.88, "r21": 1.9, "r42": -1.37, "r23": -1.39}, "ions_parts_pm_per_V": {"r33": -0.1, "r62": -0.06, "r11": 0.06, "r21": -0.1, "r42": 0.04, "r23": 0.06}, "refractive_indices_for_light_polarised": {"at θ = 69° from z and φ = 0° from x": 2.395, "along b": 2.395, "at θ = 21° from z and φ = 180° from x": 2.409}}, "structure": {"cell": {"a": 7.737, "b": 13.444, "c": 7.714, "beta": 109.17}, "sites": [["Mg", "4a", 0, 0.0841, 0], ["Mg", "4a", 0.0006, 0.253, 0.5006], ["Zn", "4a", 0.0012, 0.4199, 0.0014], ["Te", "4a", 0.3633, 0.4159, 0.1189], ["Te", "4a", 0.3799, 0.2421, 0.6199], ["Te", "4a", 0.3824, 0.077, 0.1364]], "relaxed_in": "r²SCAN+rVV10", "starting_structure": "a calculated one from the Alexandria database"}, "ground_state": {"method": "r²SCAN+rVV10", "program": "dft", "energy_above_hull_meV_per_atom": 14, "magnetic_order": "none"}, "notes_on_the_results": {"notes": ["The electrons' response keeps r²SCAN's own gap, which is about 2.7 eV on its k-mesh, though a mesh can miss the band edges. The cell is clamped, as above its acoustic resonances, so the part that a piezoelectric strain adds is left out.", "The product n³r is largest for about the same light and field as r.", "The ratio of n³r to the clamped permittivity along the field is largest for about the same light and field as r."]}, "run_times": {"this_property": ["r²SCAN DFPT Raman tensors and χ⁽²⁾ with their ground state (12 atoms, 3×3×3 k-mesh, 5×5×5 k-mesh for the density and further k-points of its own for the field's response): 9.3 min on 16 vCPUs (AMD EPYC).", "r²SCAN+rVV10 finite-difference Γ-point phonons with their ground state (12 atoms, 36 k-points): 2.6 min on 16 vCPUs (AMD EPYC).", "r²SCAN DFPT permittivity and Born charges with their ground state (12 atoms, 36 k-points, further k-points of its own for the field's response): 7.0 min on 4 vCPUs (Intel Xeon Platinum 8259CL).", "Together these used 3.7 vCPU-hours."]}}